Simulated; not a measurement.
{"formula": "V3AsO9", "space_group": "Cc", "property": "spin–orbit splittings at the band edges", "method": {"name": "r²SCAN with spin–orbit coupling", "program": "dft", "known_error": "In our tests on 11 semiconductors with no atom heavier than tellurium, r²SCAN's split-off energies were typically 5% under the measured ones (in Carrier and Wei, arXiv:cond-mat/0403409), while its gaps are usually too narrow, and its spin splittings have had only one test against measurement (Sakano et al., arXiv:1205.3005)."}, "notes": ["The bands, and so the gap, were made self-consistent with spin–orbit coupling, with no atom moved.", "Coordinates of k are in the reciprocal axes of the conventional cell.", "The remaining notes are on the crystal's structure and ground state.", "In our tests on thirteen oxides of pentavalent V, the gap in r²SCAN was from 13% narrower than the measured one to 30% wider, and more often wider."], "structure": {"cell": {"a": 14.827, "b": 7.37, "c": 10.462, "beta": 124.42}, "sites": [["V", "4a", 0, 0.0441, 0], ["V", "4a", 0.075, 0.4534, 0.9182], ["V", "4a", 0.365, 0.1642, 0.5755], ["As", "4a", 0.2106, 0.2474, 0.7049], ["O", "4a", 0.0429, 0.2301, 0.9417], ["O", "4a", 0.1142, 0.0678, 0.6536], ["O", "4a", 0.1077, 0.4102, 0.5754], ["O", "4a", 0.1779, 0.4449, 0.9091], ["O", "4a", 0.2447, 0.183, 0.5711], ["O", "4a", 0.3375, 0.045, 0.4313], ["O", "4a", 0.4296, 0.411, 0.8568], ["O", "4a", 0.4184, 0.3726, 0.5616], ["O", "4a", 0.4647, 0.0468, 0.7438]], "relaxed_in": "r²SCAN", "starting_structure": "a calculated one from the Alexandria database"}, "values": {"r²SCAN_gap_without_the_coupling_eV": 2.47, "r²SCAN_gap_with_the_coupling_eV": 2.47, "valence_top_at": "near k = (0.67, 0, −0.08)", "conduction_bottom_at": "zone-boundary point k = (1, 0, 0)", "valence_spin_splitting_meV": 0, "conduction_spin_splitting_meV": 0, "conduction_spin_splitting_coefficient_α_eV_Å": "under 0.05"}, "ground_state": {"method": "r²SCAN", "program": "dft", "energy_above_hull_meV_per_atom": 29, "magnetic_order": "none"}, "notes_on_the_results": {"notes": ["Without the coupling, neither edge is a threefold level that lies clear of the other bands, so no split-off energy is given.", "Spins at the valence edge: the band's two branches lie within 1 meV of each other. The edge is a valley away from the k-points at which time reversal makes them meet, so it has no linear coefficient.", "Spins at the conduction edge: the band's two branches lie within 1 meV of each other. Near the zone-boundary point k = (1, 0, 0) they have no splitting that is linear in k, or one with a coefficient under 0.05 eV Å. The fit gives about 0.022, which is too small to be resolved here."]}, "run_times": {"this_property": ["r²SCAN+SOC single point with band energies (26 atoms, 24 k-points, with a search for the band edges over many further k-points): 1.7 min on 16 vCPUs (AMD EPYC)."]}}